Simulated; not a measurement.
{"capacitor": "A film of wurtzite Al₀.₇₅Y₀.₂₅N (0001), 8 cation planes thick, at the polar bulk's lattice, between W(110) electrodes", "model": "It's a periodic stack at 0 K, which starts as one domain with abrupt, coherent interfaces, though the search may move their outermost anions. One slab of the electrode joins the film's top to the next image's bottom, which shorts the capacitor. The cell's area is 74.5 Å², each plane has 8 of the film's cations, and the electrodes are strained onto it. The alloy is one ordered arrangement, with the same composition in every layer, and its rarer cations in zigzag chains of neighbours across the film, so its gap can differ from a random alloy's. Unless a change is named, the film starts stoichiometric, in whole bilayers. Polarisation is counted from the flat, layered form's, so it points to the metal-polar face.", "method": "Plane-wave PAW DFT in VASP 6.6.1 at 520 eV, with 2 irreducible k-points, Gaussian smearing of 0.15 eV and no spin. For each face the learned potential PET-MAD proposed structures, from a basin-hopping search of the registry and the outermost atoms' places, at one orientation of the electrode. Where it found several low ones, they were ranked by three DFT steps each, in a film of 6 cation planes whose middle was held as in the bulk. The whole stack's atoms and its third cell vector were then relaxed in r²SCAN+rVV10, with PET-MAD proposing the steps. Every other method is a single point on that structure. A barrier is the distance from the Fermi level to the film's band edge, extrapolated to its outermost cations along the straight line of the electrostatic potential at its middle's atoms, whose slope is the field. In a polar (001) fluorite that line is fitted with a tail from each face, which falls to 31% a plane, so its field is the one that the middle would have without the faces' distortions. r²SCAN+rVV10's edges are those of a crystal that repeats the film's middle, on a Γ-centred mesh and without spin–orbit coupling. Each other method's edges are those, moved by its difference from r²SCAN+rVV10 in the bulk. r²SCAN+rVV10, PBEsol, LDA and RPBE, whose gaps are too small, are each self-consistent in the whole stack. The values with HSE06's edges keep r²SCAN+rVV10's potential and Fermi level in the stack. The polarisation is the Berry phase of the crystal that repeats the middle, and the displacement field adds the electrons' response to the film's field, by PBEsol's optical permittivity. A layer's offset is null where it lacks a fifth or more of the bulk's anions. A contact is a pair within 1.2 times the sum of its covalent radii, and isn't a bond where anions lie between two metals.", "known_errors": "These ideal interfaces miss our marks against measured ones, which are rough, oxidised and full of defects. Our 52 barriers with HSE06's edges are a mean of 0.6 eV (28%) off, counting three that we couldn't calculate as wholly wrong, and their changes between electrodes 0.47 eV (94%), with 71% of signs right. In GaN the Fermi level always came out too near the valence band, by up to 1.2 eV. In our own tests, HSE06 in the whole stack differed from its edges alone by a mean of 0.15 eV, and by up to 0.7 (25%). An electrode twice as thick moved two stacks' barriers by up to 0.07 eV (3%), and Quantum ESPRESSO matched VASP's PBEsol barriers to a mean of 0.01 eV (under 1%). The barriers' changes on switching also miss our mark. Eight are a mean of 0.7 eV (130%) from measured ones, which is worse than guessing no change. SrRuO₃'s screening length on BaTiO₃ is 2.1 and 3.4 times two measured ones. An electrode twice as thick moved two stacks' changes by 0.05 eV (14 and 10%). Faces of nearly the same energy can have very different barriers, and the search can miss a lower one. Between HfO₂, Hf₀.₅Zr₀.₅O₂ and ZrO₂ on one electrode, beyond the usual shift between those films, 30% of the barriers differed by over 0.25 eV (14% of their mean), and the worst by 2.5 eV, which can reverse the change on switching. So such a difference may come from the face that was found, and not from the film or electrode.", "numerical_checks": "The relaxation took 6 DFT points, and left a largest force of 0.019 eV/Å. A single point with spin ended with moments of up to 0.11 µB, on Y, and an energy 0.016 eV a cell lower. A finer k-mesh moves PBEsol's barriers by up to 0.008 eV (0.3% of its gap), and the voltage across the film from 0.782 to 0.783 V (by 0%). Spin moves r²SCAN+rVV10's barriers by up to 0.009 eV (0.3% of its gap), and the voltage across the film from 0.848 to 0.854 V (by 1%).", "doubts": ["The electrode is strained by up to 5.4%.", "Some of these results are doubtful; see the notes after them."], "the_film's_bulk": {"lattice": "stress-free", "atoms_in_its_cell": 16, "that_cell's_r²SCAN+rVV10_edges_A": [6.498, 6.688, 5.12], "angles_deg": [90.0, 90.0, 121.0], "gaps_eV": {"r²SCAN+rVV10": 3.31, "PBEsol": 2.75, "LDA": 2.81, "RPBE": 2.88, "TASK": 4.33, "HSE06": 4.06}, "the_polar_phase's_r²SCAN+rVV10_polarisation_across_the_film_uC_per_cm2": 114.9, "its_PBEsol_optical_permittivity": 5.39}, "the_electrodes": {"crystal": "bcc W", "face": "W(110)", "r²SCAN+rVV10_bulk_a_b_c_A": [3.153, 3.153, 3.153], "principal_strains_to_fit_the_film_percent": [1.9, -5.4], "atomic_planes": 5, "atoms_in_its_first_plane": {"W": 11}}, "on_switching": {"about": "The downward state is the upward one inverted. Each polarity has its own lowest interfaces, so these include any change in their bonding or registry, which a real electrode may not follow. The effective screening length is ε₀ times the barrier's change over the displacement field's, and is negative where that bonding outweighs the imperfect screening.", "either_electrode": {"electron_barrier_with_the_polarisation_pointing_away_less_towards_it_eV": {"r²SCAN+rVV10": -0.85, "PBEsol": -0.78, "LDA": -0.77, "RPBE": -0.8, "the_methods_agree_in_sign": "yes", "PBEsol_on_a_finer_k-mesh": -0.78, "r²SCAN+rVV10_with_spin": -0.85}, "r²SCAN+rVV10_effective_screening_length_A": -0.031}}, "polarised_upwards": {"outcome": "It stays polar, with 103% of the bulk's polarisation across its middle.", "between_the_outermost_cation_planes_A": 18.04, "barriers_at_the_bottom_and_top_eV": {"HSE06's edges on r²SCAN+rVV10's line-up": {"for_electrons": [0.87, 1.72], "for_holes": [3.17, 2.33]}, "r²SCAN+rVV10": {"for_electrons": [0.78, 1.62], "for_holes": [2.52, 1.67]}, "PBEsol": {"for_electrons": [0.48, 1.26], "for_holes": [2.25, 1.47]}, "LDA": {"for_electrons": [0.53, 1.3], "for_holes": [2.25, 1.49]}, "RPBE": {"for_electrons": [0.55, 1.36], "for_holes": [2.3, 1.5]}, "PBEsol_on_a_finer_k-mesh": {"for_electrons": [0.49, 1.27], "for_holes": [2.25, 1.46]}, "r²SCAN+rVV10_with_spin": {"for_electrons": [0.77, 1.62], "for_holes": [2.53, 1.67]}}, "upward_field_in_the_film_MV_per_cm": {"r²SCAN+rVV10": 4.7, "PBEsol": 4.3, "LDA": 4.2, "RPBE": 4.5}, "r²SCAN+rVV10_in_the_middle": {"upward_polarisation_of_its_structure_at_no_field_uC_per_cm2": 118.4, "upward_displacement_field_uC_per_cm2": 120.7, "strain_across_the_film_percent": 0.2}, "r²SCAN+rVV10_cation_planes_from_the_bottom": {"height_A": [0.0, 2.57, 5.14, 7.71, 10.27, 12.85, 15.45, 18.04], "cations'_offset_above_their_layer's_anions_A": [0.6, 0.59, 0.59, 0.59, 0.59, 0.6, 0.61, 0.44], "that_offset_in_the_bulk_A": [0.57, 0.57, 0.57, 0.57, 0.57, 0.57, 0.57, 0.57], "states_at_the_Fermi_level_per_eV_and_cation": [0.044, 0.0028, 0.00048, 7.3e-05, 0.00013, 0.0014, 0.033, 0.099], "cations'_mean_Bader_charge_e": [2.25, 2.28, 2.28, 2.28, 2.28, 2.28, 2.27, 1.92]}, "r²SCAN+rVV10_interfaces": {"bottom": {"outermost_cations_to_the_electrode's_first_plane_A": 2.61, "that_plane's_buckling_A": 0.48, "outermost_non-metals'_heights_beyond_those_cations_A": {"N": [0.19, 0.45, 0.53, 0.6, 0.65, 0.7, 0.78, 0.88]}, "contacts_from_the_film_to_the_electrode": [{"pair": "N–W", "per_nm2": 20.1, "shortest_and_mean_A": [2.04, 2.33]}, {"pair": "Al–W", "per_nm2": 20.1, "shortest_and_mean_A": [2.67, 3.01]}, {"pair": "Y–W", "per_nm2": 13.4, "shortest_and_mean_A": [2.94, 3.5]}], "Bader_charge_of_the_electrode's_nearer_half_e_per_nm2": 3.41, "outermost_non-metals'_mean_Bader_charges_e": {"N": -2.03}, "search": "PET-MAD relaxed 192 structures, and DFT tried 4. In J/m² over the chosen one they had 0.00, 0.05, 0.03, 0.05 in r²SCAN+rVV10, roughly, and 0.00, 0.06, 0.09, 0.09 on PET-MAD."}, "top": {"outermost_cations_to_the_electrode's_first_plane_A": 2.6, "that_plane's_buckling_A": 0.5, "outermost_non-metals'_heights_beyond_those_cations_A": {"N": [-0.91, -0.85, -0.83, -0.78, -0.77, -0.76, 0.07, 1.34]}, "contacts_from_the_film_to_the_electrode": [{"pair": "N–W", "per_nm2": 5.4, "shortest_and_mean_A": [2.08, 2.15]}, {"pair": "Al–W", "per_nm2": 20.1, "shortest_and_mean_A": [2.71, 2.96]}, {"pair": "Y–W", "per_nm2": 13.4, "shortest_and_mean_A": [2.9, 3.5]}], "the_film_is_reconstructed_here": "Its last bilayer has flipped over, with N outside its cations.", "this_face_has_reacted": "The electrode took 1 of the film's N in each cell, against 8 of its cations in a plane.", "Bader_charge_of_the_electrode's_nearer_half_e_per_nm2": -2.55, "outermost_non-metals'_mean_Bader_charges_e": {"N": -2.21}, "search": "PET-MAD relaxed 192 structures, and DFT tried 4. In J/m² over the chosen one they had 0.00, 0.24, 0.11, 0.09 in r²SCAN+rVV10, roughly, and 0.00, 0.09, 0.10, 0.11 on PET-MAD."}}, "r²SCAN+rVV10_structure": {"formula": "Y16N64Al48W55", "cell_A": [[6.498, 0.0, 0.0], [-0.384, 11.469, 0.0], [-2.008, 1.731, 32.301]], "only_these_atoms_are_printed": "those from 0.7 Å inside the outermost cations' planes to 3.7 Å outside", "atoms_x_y_z_A": "W 3.84 8.69 -2.76; W 5.72 10.56 -2.76; W 2.12 6.58 -2.73; W 3.75 0.30 -2.71; W 4.57 5.67 -2.69; W 0.49 4.39 -2.62; W 1.59 9.70 -2.59; W 5.39 2.28 -2.56; W 1.35 1.26 -2.50; W 2.95 3.52 -2.49; W -0.24 7.59 -2.28; N -0.09 9.36 -0.88; N 4.55 1.22 -0.78; N 1.21 6.84 -0.70; N 2.99 9.42 -0.65; N 4.95 6.72 -0.60; N 6.32 3.83 -0.53; N 3.08 3.62 -0.45; N 1.50 1.08 -0.19; Al 4.67 8.56 -0.13; Al 3.09 0.08 -0.12; Y 3.03 5.74 0.01; Al -0.13 5.68 0.02; Al 1.43 8.57 0.02; Y 5.77 11.39 0.06; Al 1.43 2.91 0.06; Al 4.70 2.91 0.08; Y 1.88 1.13 17.89; Al 3.08 9.73 17.91; Al 0.23 4.00 17.92; Al 3.52 3.65 17.97; Y 4.76 6.80 18.02; N 6.11 11.41 18.11; Al 4.98 1.09 18.14; Al -0.21 9.50 18.19; Al 1.27 7.18 18.24; N 3.16 2.39 19.37; W 6.06 11.44 20.33; W 0.24 8.24 20.58; W 5.83 3.14 20.60; W 2.66 7.22 20.61; W 4.32 9.29 20.62; W 1.98 10.32 20.64; W 3.38 4.15 20.65; W 0.96 5.16 20.67; W 4.08 1.01 20.69; W 1.62 2.05 20.75; W 5.07 6.15 20.84"}}, "notes_on_the_results": {"doubts": ["In this stack, the top face reacted in the search and isn't abrupt, as the electrode took 1 of the film's N in each cell, against 8 of its cations in a plane."]}, "run_times": ["r²SCAN+rVV10 relaxation of the film's bulk crystal in VASP (16 atoms): 2,706 s on 32 vCPUs (AMD EPYC).", "r²SCAN+rVV10, PBEsol, LDA, RPBE, TASK band edges of the film's bulk crystal in VASP (16 atoms): 97 s on 32 vCPUs (AMD EPYC).", "HSE06 band edges of the film's bulk crystal in VASP (16 atoms): 1,604 s on 32 vCPUs (AMD EPYC).", "r²SCAN+rVV10 Berry phases and PBEsol optical permittivity of the film's bulk crystal in VASP (16 atoms): 732 s on 32 vCPUs (AMD EPYC).", "r²SCAN+rVV10 relaxation of an electrode's bulk crystal in VASP (2 atoms): 181 s on 16 vCPUs (AMD EPYC).", "search for an interface's structure with the learned potential PET-MAD, 2 runs (119 atoms): 604 to 616 s each on 32 vCPUs (AMD EPYC, Intel Xeon).", "first relaxation of a capacitor with the learned potential PET-MAD, 8 runs (151 to 183 atoms): 21 to 36 s each on 8 vCPUs (AMD EPYC).", "r²SCAN+rVV10 relaxation of a capacitor in VASP, with steps from PET-MAD, 8 runs (151 to 183 atoms): 1,046 to 2,569 s each on 32 vCPUs (AMD EPYC, Intel Xeon).", "r²SCAN+rVV10 single point of a capacitor in VASP, with Bader charges by critic2 (183 atoms): 919 s on 32 vCPUs (AMD EPYC).", "PBEsol, LDA, RPBE single points of a capacitor in VASP (183 atoms): 833 s on 32 vCPUs (AMD EPYC).", "PBEsol single point of a capacitor in VASP (183 atoms): 642 s on 32 vCPUs (Intel Xeon).", "r²SCAN+rVV10 single point of a capacitor with spin in VASP (183 atoms): 1,635 s on 32 vCPUs (AMD EPYC).", "single points of a capacitor in VASP, with no result: 1,215 s on 32 vCPUs (Intel Xeon).", "r²SCAN+rVV10 band edges and Berry phase of a crystal that repeats the film's middle in VASP (16 atoms): 121 s on 32 vCPUs (AMD EPYC)."]}